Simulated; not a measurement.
{"material": "monolayer BiOI on Nb(110)", "family": "contacts to monolayer semiconductors", "design": {"channel": "BiOI", "contact": "Nb", "face": null}, "system": "monolayer BiOI on Nb(110)", "channel": "BiOI", "contact": "Nb", "contact_structure": "bcc", "contact_face": "(110)", "method": "One unstrained sheet on a slab of the contact, relaxed in r²SCAN+rVV10 by our DFT code, with 0.1 eV of Gaussian smearing, from a structure that the learned potential PET-MAD had chosen and relaxed. The Fermi level and the electrostatic potential are from r²SCAN+rVV10 single points in our DFT code. The work of separation is from r²SCAN+rVV10 single points on the whole and its two parts, in our DFT code. The free sheet's HSE06 band edges, from our DFT code, with spin–orbit shifts from HSE06 runs with and without the coupling in our DFT code, are placed by the electrostatic potential at the sheet's innermost atoms. The values are the cells' weighted mean. The check against measurements used spin–orbit shifts from r²SCAN+rVV10 in VASP, and wasn't repeated with the shifts that are used here.", "check_against_measurements": {"summary": "Against published spectra of 18 monolayers on clean conductors (such as those of Bruix et al.), hole barriers were 0.20 eV off (root mean square, and 0.64 at worst), and the change from one channel to another 0.13 eV off, while three monolayer transistors' electron barriers (Xing et al. and Liu et al.) were 0.16 to 0.63 eV under the calculated ones. The change from one contact to another is much less sure: in those spectra it was 0.23 eV off, no better than predicting no change (0.20), and in devices, mostly of thicker flakes that were calculated as one sheet, it was 0.34 eV off against 0.42, a gain that rests on one laboratory's series, with only 5 of 14 large calculated changes measured at half their size or more. One more measured contact gave no result, as its relaxation didn't settle. A later comparison, with one spectrum each of MoSSe, WSSe, PtTe₂, phosphorene, arsenene and PbI₂ (such as that of Sakano et al.), was worse: their hole barriers were 0.38 eV off (0.73 for phosphorene), and a change of channel 0.41 eV, against 0.73 for predicting none. Beyond those, only the dichalcogenides of Mo and W, PtSe₂, InSe and GaSe were compared. The other properties, the metallic compounds and most of the other contacts weren't.", "properties": {"electron barrier": {"bar": "missed, with an error of 0.23 eV in a change of contact in spectra, against 0.20 for predicting no change, though it met the bar in devices and, over all the spectra, for a change of channel", "least_change_taken_as_resolved": "0.45 eV"}, "hole barrier": {"bar": "missed, with an error of 0.23 eV in a change of contact in spectra, against 0.20 for predicting no change, though it met the bar in devices and, over all the spectra, for a change of channel", "least_change_taken_as_resolved": "0.45 eV"}}, "failed": {"a barrier's change between two contacts, against spectra": "an error in a change of 0.23 eV, against a bar of 0.40 and 0.20 for predicting no change, though it beat that against devices"}}, "limits": "This is an ideal, clean and static contact to an undoped sheet, unlike a metal that is evaporated straight onto one. The free sheet's edges are moved rigidly, which leaves out the contact's screening of the gap and the mixing of their states. Barriers read from transistors can be far lower. Only pure Fe, Co and Ni have spin, and no charge density wave is looked for, though a contact's free top layer can relax into one. The sheet can shift one thin slab's work function by up to about 0.3 eV.", "caution": "Some of these results are doubtful; see the notes after them.", "definitions": "The electron barrier is the sheet's conduction edge less the Fermi level, and the hole barrier the Fermi level less its valence edge. The spacing is between the two facing planes of atoms. The work of separation parts the two without letting either relax.", "free_sheet": {"structure": "matlockite type", "lattice_A": [3.984, 3.984], "ionisation_energy_eV": 6.767, "electron_affinity_eV": 4.824}, "values": {"electron_barrier_eV": -0.752, "hole_barrier_eV": 2.695, "work_function_of_slab_underside_eV": 4.606, "vacuum_level_change_on_adding_sheet_eV": -0.456, "rigid_work_of_separation_J_per_m2": 0.975, "spacing_between_outer_planes_A": 2.553}, "cells": [{"contact_thickness": "4 planes", "contact_strains": [0.034, 0.0001], "area_A2": 79.38, "weight": 0.5, "values": {"electron_barrier_eV": -0.753, "hole_barrier_eV": 2.696, "work_function_of_slab_underside_eV": 4.604, "vacuum_level_change_on_adding_sheet_eV": -0.459, "rigid_work_of_separation_J_per_m2": 0.932, "spacing_between_outer_planes_A": 2.579}, "largest_force_eV_per_A": 0.009, "structure_from_learned_potential": {"cell_A": [[3.984, 3.984, 0.0], [-11.953, 7.969, 0.0], [0.0, 0.0, 29.921]], "symbols": ["Bi", "I", "Bi", "O", "O", "I", "Bi", "I", "Bi", "O", "O", "I", "Bi", "I", "Bi", "O", "O", "I", "Bi", "I", "Bi", "O", "O", "I", "Bi", "I", "Bi", "O", "O", "I", "Nb", "Nb", "Nb", "Nb", "Nb", "Nb", "Nb", "Nb", "Nb", "Nb", "Nb", "Nb", "Nb", "Nb", "Nb", "Nb", "Nb", "Nb", "Nb", "Nb", "Nb", "Nb", "Nb", "Nb", "Nb", "Nb", "Nb", "Nb", "Nb", "Nb", "Nb", "Nb", "Nb", "Nb", "Nb", "Nb", "Nb", "Nb", "Nb", "Nb"], "positions_A": [[-13.517, 16.376, 21.042], [-11.547, 18.352, 22.919], [-11.501, 18.355, 18.625], [-13.522, 18.363, 19.761], [-11.542, 16.366, 19.783], [-13.405, 16.446, 16.359], [-9.576, 12.335, 21.038], [-7.563, 14.321, 22.916], [-7.611, 14.337, 18.618], [-9.564, 14.329, 19.808], [-7.587, 12.321, 19.766], [-9.674, 12.254, 16.357], [-9.553, 16.349, 21.055], [-7.564, 18.328, 22.921], [-7.561, 18.34, 18.61], [-9.545, 18.357, 19.813], [-7.568, 16.318, 19.782], [-9.548, 16.345, 16.729], [-5.542, 8.389, 21.031], [-3.58, 10.38, 22.896], [-3.563, 10.401, 18.612], [-5.569, 10.367, 19.732], [-3.554, 8.41, 19.768], [-5.392, 8.433, 16.341], [-5.602, 12.354, 21.03], [-3.575, 14.328, 22.895], [-3.596, 14.319, 18.613], [-5.586, 14.321, 19.758], [-3.576, 12.357, 19.771], [-5.725, 12.288, 16.36], [0.857, 2.824, 13.745], [0.071, 0.056, 13.881], [-1.605, 4.38, 13.8], [-2.352, 1.668, 13.74], [-4.042, 5.94, 13.756], [-4.831, 3.113, 13.745], [-6.434, 7.542, 13.71], [-7.242, 4.73, 13.89], [-8.706, 9.196, 13.715], [-9.564, 6.384, 13.871], [2.391, 3.387, 11.56], [-10.36, 8.567, 11.56], [0.0, 4.981, 11.56], [-0.797, 2.192, 11.56], [-2.391, 6.574, 11.56], [-3.188, 3.785, 11.56], [-4.781, 8.168, 11.56], [-5.578, 5.379, 11.56], [-7.172, 9.762, 11.56], [-7.969, 6.973, 11.56], [0.0, 0.0, 9.201], [-8.766, 9.164, 9.201], [-2.391, 1.594, 9.201], [0.797, 2.789, 9.201], [-4.781, 3.188, 9.201], [-1.594, 4.383, 9.201], [-7.172, 4.781, 9.201], [-3.984, 5.977, 9.201], [-9.563, 6.375, 9.201], [-6.375, 7.57, 9.201], [-10.36, 8.567, 7.0], [-7.172, 9.762, 7.0], [-0.797, 2.192, 7.0], [2.391, 3.387, 7.0], [-3.188, 3.785, 7.0], [0.0, 4.981, 7.0], [-5.578, 5.379, 7.0], [-2.391, 6.574, 7.0], [-7.969, 6.973, 7.0], [-4.781, 8.168, 7.0]]}, "structure_after_dft": {"cell_A": [[3.984, 3.984, 0.0], [-11.953, 7.969, 0.0], [0.0, 0.0, 29.921]], "symbols": ["Bi", "I", "Bi", "O", "O", "I", "Bi", "I", "Bi", "O", "O", "I", "Bi", "I", "Bi", "O", "O", "I", "Bi", "I", "Bi", "O", "O", "I", "Bi", "I", "Bi", "O", "O", "I", "Nb", "Nb", "Nb", "Nb", "Nb", "Nb", "Nb", "Nb", "Nb", "Nb", "Nb", "Nb", "Nb", "Nb", "Nb", "Nb", "Nb", "Nb", "Nb", "Nb", "Nb", "Nb", "Nb", "Nb", "Nb", "Nb", "Nb", "Nb", "Nb", "Nb", "Nb", "Nb", "Nb", "Nb", "Nb", "Nb", "Nb", "Nb", "Nb", "Nb"], "positions_A": [[-13.519, 16.38, 20.915], [-11.533, 18.36, 22.766], [-11.491, 18.361, 18.497], [-13.514, 18.38, 19.631], [-11.543, 16.375, 19.669], [-13.402, 16.445, 16.312], [-9.567, 12.32, 20.913], [-7.568, 14.323, 22.764], [-7.61, 14.322, 18.494], [-9.567, 14.328, 19.696], [-7.592, 12.308, 19.648], [-9.684, 12.256, 16.317], [-9.55, 16.342, 20.934], [-7.558, 18.334, 22.759], [-7.558, 18.335, 18.49], [-9.534, 18.356, 19.696], [-7.558, 16.31, 19.667], [-9.551, 16.343, 16.686], [-5.526, 8.388, 20.908], [-3.572, 10.387, 22.743], [-3.559, 10.427, 18.459], [-5.566, 10.365, 19.591], [-3.541, 8.422, 19.65], [-5.369, 8.423, 16.292], [-5.607, 12.342, 20.907], [-3.576, 14.329, 22.742], [-3.59, 14.287, 18.459], [-5.586, 14.304, 19.63], [-3.573, 12.357, 19.667], [-5.751, 12.298, 16.31], [0.825, 2.802, 13.769], [0.025, -0.004, 13.88], [-1.594, 4.384, 13.816], [-2.384, 1.678, 13.765], [-4.012, 5.961, 13.776], [-4.784, 3.106, 13.764], [-6.425, 7.579, 13.737], [-7.196, 4.782, 13.884], [-8.72, 9.158, 13.742], [-9.563, 6.379, 13.907], [2.391, 3.387, 11.621], [-10.36, 8.567, 11.621], [0.0, 4.981, 11.621], [-0.797, 2.192, 11.621], [-2.391, 6.574, 11.621], [-3.188, 3.785, 11.621], [-4.781, 8.168, 11.621], [-5.578, 5.379, 11.621], [-7.172, 9.762, 11.621], [-7.969, 6.973, 11.621], [0.0, 0.0, 9.308], [-8.766, 9.164, 9.308], [-2.391, 1.594, 9.308], [0.797, 2.789, 9.308], [-4.781, 3.188, 9.308], [-1.594, 4.383, 9.308], [-7.172, 4.781, 9.308], [-3.984, 5.977, 9.308], [-9.563, 6.375, 9.308], [-6.375, 7.57, 9.308], [-10.36, 8.567, 7.156], [-7.172, 9.762, 7.156], [-0.797, 2.192, 7.156], [2.391, 3.387, 7.156], [-3.188, 3.785, 7.156], [0.0, 4.981, 7.156], [-5.578, 5.379, 7.156], [-2.391, 6.574, 7.156], [-7.969, 6.973, 7.156], [-4.781, 8.168, 7.156]]}}, {"contact_thickness": "5 planes", "contact_strains": [0.034, 0.0001], "area_A2": 79.38, "weight": 0.5, "values": {"electron_barrier_eV": -0.75, "hole_barrier_eV": 2.693, "work_function_of_slab_underside_eV": 4.607, "vacuum_level_change_on_adding_sheet_eV": -0.453, "rigid_work_of_separation_J_per_m2": 1.017, "spacing_between_outer_planes_A": 2.527}, "largest_force_eV_per_A": 0.021, "structure_from_learned_potential": {"cell_A": [[3.984, 3.984, 0.0], [-11.953, 7.969, 0.0], [0.0, 0.0, 32.216]], "symbols": ["Bi", "I", "Bi", "O", "O", "I", "Bi", "I", "Bi", "O", "O", "I", "Bi", "I", "Bi", "O", "O", "I", "Bi", "I", "Bi", "O", "O", "I", "Bi", "I", "Bi", "O", "O", "I", "Nb", "Nb", "Nb", "Nb", "Nb", "Nb", "Nb", "Nb", "Nb", "Nb", "Nb", "Nb", "Nb", "Nb", "Nb", "Nb", "Nb", "Nb", "Nb", "Nb", "Nb", "Nb", "Nb", "Nb", "Nb", "Nb", "Nb", "Nb", "Nb", "Nb", "Nb", "Nb", "Nb", "Nb", "Nb", "Nb", "Nb", "Nb", "Nb", "Nb", "Nb", "Nb", "Nb", "Nb", "Nb", "Nb", "Nb", "Nb", "Nb", "Nb"], "positions_A": [[-7.945, 7.925, 23.335], [-5.928, 9.911, 25.212], [-5.977, 9.923, 20.914], [-7.934, 9.917, 22.103], [-5.952, 7.911, 22.065], [-8.046, 7.852, 18.658], [-3.91, 3.978, 23.331], [-1.947, 5.966, 25.197], [-1.932, 5.992, 20.911], [-3.934, 5.956, 22.033], [-1.924, 3.997, 22.064], [-3.765, 4.031, 18.627], [-3.967, 7.945, 23.329], [-1.941, 9.918, 25.195], [-1.962, 9.909, 20.909], [-3.952, 9.912, 22.056], [-1.941, 7.948, 22.07], [-4.069, 7.888, 18.691], [0.044, -0.018, 23.35], [2.041, 1.96, 25.216], [2.035, 1.973, 20.908], [0.051, 1.989, 22.108], [2.032, -0.047, 22.078], [0.046, -0.023, 19.028], [0.063, 3.994, 23.34], [2.041, 5.966, 25.216], [2.079, 5.972, 20.921], [0.062, 5.982, 22.063], [2.039, 3.983, 22.08], [0.163, 4.074, 18.665], [0.756, 2.72, 16.035], [-0.009, -0.002, 16.091], [-1.657, 4.336, 16.182], [-2.441, 1.563, 16.051], [-3.994, 5.986, 16.165], [-4.844, 3.158, 15.997], [-6.312, 7.619, 16.16], [-7.129, 4.806, 16.01], [-8.728, 9.233, 16.038], [-9.515, 6.406, 16.037], [2.391, 3.387, 13.866], [-10.36, 8.567, 13.866], [0.0, 4.981, 13.866], [-0.797, 2.192, 13.866], [-2.391, 6.574, 13.866], [-3.188, 3.785, 13.866], [-4.781, 8.168, 13.866], [-5.578, 5.379, 13.866], [-7.172, 9.762, 13.866], [-7.969, 6.973, 13.866], [0.0, 0.0, 11.531], [-8.766, 9.164, 11.531], [-2.391, 1.594, 11.531], [0.797, 2.789, 11.531], [-4.781, 3.188, 11.531], [-1.594, 4.383, 11.531], [-7.172, 4.781, 11.531], [-3.984, 5.977, 11.531], [-9.563, 6.375, 11.531], [-6.375, 7.57, 11.531], [-10.36, 8.567, 9.194], [-7.172, 9.762, 9.194], [-0.797, 2.192, 9.194], [2.391, 3.387, 9.194], [-3.188, 3.785, 9.194], [0.0, 4.981, 9.194], [-5.578, 5.379, 9.194], [-2.391, 6.574, 9.194], [-7.969, 6.973, 9.194], [-4.781, 8.168, 9.194], [-8.766, 9.164, 7.0], [-5.578, 10.36, 7.0], [0.797, 2.789, 7.0], [-7.969, 11.953, 7.0], [-1.594, 4.383, 7.0], [1.594, 5.578, 7.0], [-3.984, 5.977, 7.0], [-0.797, 7.172, 7.0], [-6.375, 7.57, 7.0], [-3.188, 8.766, 7.0]]}, "structure_after_dft": {"cell_A": [[3.984, 3.984, 0.0], [-11.953, 7.969, 0.0], [0.0, 0.0, 32.216]], "symbols": ["Bi", "I", "Bi", "O", "O", "I", "Bi", "I", "Bi", "O", "O", "I", "Bi", "I", "Bi", "O", "O", "I", "Bi", "I", "Bi", "O", "O", "I", "Bi", "I", "Bi", "O", "O", "I", "Nb", "Nb", "Nb", "Nb", "Nb", "Nb", "Nb", "Nb", "Nb", "Nb", "Nb", "Nb", "Nb", "Nb", "Nb", "Nb", "Nb", "Nb", "Nb", "Nb", "Nb", "Nb", "Nb", "Nb", "Nb", "Nb", "Nb", "Nb", "Nb", "Nb", "Nb", "Nb", "Nb", "Nb", "Nb", "Nb", "Nb", "Nb", "Nb", "Nb", "Nb", "Nb", "Nb", "Nb", "Nb", "Nb", "Nb", "Nb", "Nb", "Nb"], "positions_A": [[-7.942, 7.894, 23.189], [-5.935, 9.89, 25.04], [-5.993, 9.9, 20.768], [-7.944, 9.902, 21.978], [-5.968, 7.872, 21.918], [-8.098, 7.816, 18.567], [-3.891, 3.965, 23.183], [-1.942, 5.968, 25.021], [-1.921, 6.0, 20.739], [-3.934, 5.936, 21.853], [-1.905, 4.003, 21.929], [-3.644, 3.986, 18.487], [-3.978, 7.912, 23.177], [-1.948, 9.901, 25.014], [-1.97, 9.863, 20.737], [-3.957, 9.873, 21.894], [-1.941, 7.932, 21.938], [-4.156, 7.868, 18.583], [0.049, -0.037, 23.22], [2.044, 1.954, 25.048], [2.039, 1.958, 20.762], [0.07, 1.978, 21.986], [2.038, -0.074, 21.941], [0.042, -0.035, 18.959], [0.068, 3.988, 23.199], [2.052, 5.972, 25.05], [2.106, 5.962, 20.779], [0.073, 5.992, 21.908], [2.043, 3.985, 21.952], [0.205, 4.078, 18.585], [0.79, 2.73, 16.051], [-0.008, -0.0, 16.1], [-1.616, 4.372, 16.193], [-2.42, 1.573, 16.129], [-3.982, 5.985, 16.188], [-4.87, 3.171, 16.032], [-6.324, 7.593, 16.18], [-7.116, 4.801, 16.052], [-8.746, 9.227, 16.055], [-9.534, 6.388, 16.112], [2.391, 3.387, 13.881], [-10.36, 8.567, 13.881], [0.0, 4.981, 13.881], [-0.797, 2.192, 13.881], [-2.391, 6.574, 13.881], [-3.188, 3.785, 13.881], [-4.781, 8.168, 13.881], [-5.578, 5.379, 13.881], [-7.172, 9.762, 13.881], [-7.969, 6.973, 13.881], [0.0, 0.0, 11.627], [-8.766, 9.164, 11.627], [-2.391, 1.594, 11.627], [0.797, 2.789, 11.627], [-4.781, 3.188, 11.627], [-1.594, 4.383, 11.627], [-7.172, 4.781, 11.627], [-3.984, 5.977, 11.627], [-9.563, 6.375, 11.627], [-6.375, 7.57, 11.627], [-10.36, 8.567, 9.33], [-7.172, 9.762, 9.33], [-0.797, 2.192, 9.33], [2.391, 3.387, 9.33], [-3.188, 3.785, 9.33], [0.0, 4.981, 9.33], [-5.578, 5.379, 9.33], [-2.391, 6.574, 9.33], [-7.969, 6.973, 9.33], [-4.781, 8.168, 9.33], [-8.766, 9.164, 7.162], [-5.578, 10.36, 7.162], [0.797, 2.789, 7.162], [-7.969, 11.953, 7.162], [-1.594, 4.383, 7.162], [1.594, 5.578, 7.162], [-3.984, 5.977, 7.162], [-0.797, 7.172, 7.162], [-6.375, 7.57, 7.162], [-3.188, 8.766, 7.162]]}}], "notes_on_the_results": {"notes": ["in the slab's own method the sheet's conduction edge lies at −0.60 eV from the Fermi level, so with 0.1 eV of smearing electrons enter that band and hold the Fermi level there; the electron barrier uses HSE06's edge with its spin–orbit shift, which lies at −0.16 eV from that one", "a negative electron barrier means that there is none, and its size is overstated, by up to 0.16 eV, since in the slab's own method, which has no spin–orbit coupling, that band begins to fill so much later", "a bond in the sheet has changed by over 10%, so the barriers only say where the free sheet's edges would lie"]}, "run_times": ["starting structure from the learned potential PET-MAD, 2 runs (70 to 80 atoms): 35 to 49 s each on 16 vCPUs (AMD EPYC).", "r²SCAN+rVV10 relaxation in our DFT code, 2 runs (70 to 80 atoms): 732 to 928 s each on 16 vCPUs (AMD EPYC).", "r²SCAN+rVV10 single point in our DFT code, 2 runs (70 to 80 atoms): 170 to 207 s each on 60 vCPUs (AMD EPYC).", "r²SCAN+rVV10 single points on the whole and its two parts in our DFT code, 2 runs (70 to 80 atoms): 196 to 422 s each on 16 vCPUs (AMD EPYC).", "HSE06 run on the free sheet of BiOI for its spin–orbit shifts, without the coupling, started from r²SCAN, in our DFT code (6 atoms): 30 s on 16 vCPUs (Intel Xeon).", "HSE06 run on the free sheet of BiOI for its spin–orbit shifts, with the coupling, started from r²SCAN, in our DFT code (6 atoms): 369 s on 16 vCPUs (Intel Xeon)."]}